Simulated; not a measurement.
{"formula": "MgCdSi2P4", "space_group": "I-4", "property": "surface energy and band edges", "of": {"face": "(0 0 1)", "terminations": ["half a plane of CdSi, with 2 P at 1.31 Å beneath it as cut", "half a plane of CdSi, with 2 P at 1.31 Å beneath it as cut"]}, "method": {"name": "r²SCAN on a slab, with HSE06 for the band edges that are marked so", "program": "dft", "known_error": "In our tests on ten faces, ionisation energies were on average 0.4 eV off in HSE06 and 0.8 in r²SCAN, and up to 1.1 and 1.7 too low (MgO), and seven faces' affinities 0.3 and 0.4 eV off on average, and up to 0.9 and 1.2; the surface energy is untested."}, "notes": ["The band edges are the crystal's own, and leave out the face's states in the gap, which either side may hold.", "The cut leaves half of one plane on each side, and a face that ends in a whole plane can have very different values.", "The cut breaks 6.2 Cd–P (2.57 Å) and 6.2 Si–P (2.25 Å) bonds per nm², for the two new faces together.", "The slab's two sides end in the same planes, but their atoms may lie differently, so its energy and stress are their means, and any pair of numbers has one for each.", "The slab is bare and stoichiometric. A learned potential (PET-OMat) chose its cut and starting positions, from which r²SCAN relaxed it, with its middle held. A reconstruction may have been missed.", "The remaining notes are on the crystal's structure and ground state.", "The gap in r²SCAN is typically 20 to 30% too narrow, by our tests."], "caution": "Some of these results are doubtful; see the notes after them.", "structure": {"cell": {"a": 5.702, "c": 10.355}, "sites": [["Mg", "2a", 0, 0, 0], ["Cd", "2c", 0, 0.5, 0.25], ["Si", "2b", 0, 0, 0.5], ["Si", "2d", 0, 0.5, 0.75], ["P", "8g", 0.2056, 0.253, 0.6231]], "relaxed_in": "r²SCAN", "starting_structure": "a calculated one from the Open Quantum Materials Database", "slab": {"atoms": 64, "thickness_A": 20.7, "surface_cell": {"a": 5.7, "b": 11.4, "gamma": 90.0}}}, "values": {"mean_surface_energy_J_per_m2": 1.12, "ionisation_energy_eV": [5.23, 5.13], "electron_affinity_eV": [3.5, 3.4], "ionisation_energy_hse06_eV": [5.41, 5.32], "electron_affinity_hse06_eV": [3.3, 3.21], "filled_surface_states_above_valence_top_eV": 0.17, "empty_surface_states_below_conduction_bottom_eV": 0.48, "mean_tensile_surface_stress_averaged_over_directions_N_per_m": 1.5, "outer_atoms_move_out_from_slab_middle_A": [{"Cd": -0.56, "Si": -0.76}, {"Cd": -0.46, "Si": -0.68}]}, "ground_state": {"method": "r²SCAN", "program": "dft", "energy_above_hull_meV_per_atom": 0, "magnetic_order": "none"}, "notes_on_the_results": {"notes": ["Relaxing forms new P–P bonds of 2.28 Å.", "It moves Si atoms by up to 1.1 Å, so the values are of a face that has rearranged, and may no longer end as it was cut.", "Another cut of this face gives 1.16 J/m², as the mean of its two sides.", "Another cut of this face, which the learned potential puts about as low or lower, wasn't calculated to the end or failed a check."]}, "run_times": {"this_property": ["The learned potential PET-OMat, first guess at the structure, which DFT may not use (8 atoms): 11 s on 4 vCPUs (Intel Xeon).", "The learned potential PET-OMat, screening and relaxations of candidate slabs, 3 runs (at most 128 atoms): from 91 s (1 face) to 5.0 min (14 faces) on 16 vCPUs (AMD EPYC), summing to 8.0 min.", "r²SCAN single point, 28 runs: from 13 s (32 atoms, 16 k-points, cell with vacuum) to 5.2 min (80 atoms, 54 k-points, cell with vacuum) on 16 vCPUs, summing to 29 min.", "r²SCAN single point, 6 runs: from 7 s (8 atoms, 96 k-points) to 30 s (24 atoms, 4 k-points, cell with vacuum) on 4 vCPUs, summing to 1.9 min.", "r²SCAN single point (48 atoms, 8 k-points, cell with vacuum): 4 s on one H100 GPU.", "r²SCAN relaxation in a fixed cell (24 atoms, 9 k-points, cell with vacuum, 5 steps): 62 s on 4 vCPUs (Intel Xeon Platinum 8375C).", "r²SCAN relaxation in a fixed cell, 10 runs (cell with vacuum): from 32 s (48 atoms, 6 k-points, 6 steps) to 6.7 min (80 atoms, 24 k-points, 12 steps) on 16 vCPUs (AMD EPYC), summing to 15 min.", "r²SCAN single point with band energies, 4 runs (cell with vacuum): from 55 s (40 atoms, 16 k-points, bands at 20 k-points) to 2.3 min (64 atoms, 15 k-points, bands at 22 k-points) on 16 vCPUs (AMD EPYC), summing to 6.5 min.", "r²SCAN single point with band energies (8 atoms, 4×4×4 k-mesh, bands at 1 k-point): 8 s on 4 vCPUs (AMD EPYC).", "HSE06 single point with band energies (8 atoms, 4×4×4 k-mesh, bands at 2 k-points): 12 s on 16 vCPUs (AMD EPYC).", "HSE06 single point, 5 runs (cell with vacuum): from 96 s (24 atoms, 4 k-points) to 51 min (48 atoms, 8 k-points) on 16 vCPUs (AMD EPYC), summing to 89 min.", "Together these used 40 vCPU-hours and 4 s of an H100.", "These runs were for 7 cuts of its faces together."]}}